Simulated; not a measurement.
{"step": "SiCl4* → SiCl3* + Cl*", "covered_by": "Pt*, 16 in the cell, or 10.1 a nm²", "face": "PtSi(011)", "about": "Part of a network of reactions for the thermal atomic layer deposition of PtSi on itself. The slab was cut from the crystal at rev-vdW-DF2's lattice (a = 5.657, b = 3.626, c = 5.967 Å), and is 8.2 Å thick, with its lowest 50% of atoms held and Si outermost. In rev-vdW-DF2 it had the lowest surface energy of 37 endings of 9 low-index faces that aren't polar, each in its smallest cell, at chemical potentials midway between those of the film's equilibria with its two neighbouring solids. In rev-vdW-DF2's tests of this slab with Cl, CO and an adatom, a finer k-mesh than the energies' moved an energy of adsorption by up to 0.02 eV (1.4%), and more held layers by 0.11 eV (9.7%), where the percentages are of those energies' mean size.", "method": "Plane-wave PAW DFT in our DFT code. rev-vdW-DF2 made the structures and vibrations, from starts that learned potentials proposed, and r²SCAN+rVV10, optB88-vdW and RPBE are single points on those structures. optB88-vdW is close kin to rev-vdW-DF2, so their agreement shows little. RPBE has no dispersion, so it binds large fragments too weakly, to the slab and to each other. A star marks what is adsorbed. Energies are electronic, with no zero-point energy unless they say so. PET-MAD ran with D3 dispersion. The slab is Pt48Si48, with its lowest 48 atoms held, in a cell of 1.58 nm² by 27.5 Å, with a dipole correction. Its k-mesh is 2×2 shifted for structures and 2×2 shifted for energies, which are extrapolated from a Gaussian smearing of 0.2 eV. Each energy had a search for lower electronic states. rev-vdW-DF2's also tested for a magnet, and the other methods have spin only where it found one. In a bond or a structure the slab's atoms are marked (s) and the layer's (l), and z is from the slab's highest atom under the layer alone. Atoms count as bonded within 1.22 times the sum of their covalent radii plus 0.1 Å, and hollows of different stacking aren't told apart. Wavenumbers are with the slab held still, so by the reduced mass the stretch of a bond to one of its atoms is too low, by up to about half where that atom is much the lighter. The layer is held still too, so the stretch of a heavy atom's bond to one of its light atoms can be several times too low. The layer serves as the surface. Its atoms stay near their places in the lowest arrangement found in which all touch the slab, and none of the slab's moves by over about 1.8 Å. Each energy is taken against that layer alone. Whatever the equation names is added to the whole layer. Whether such a layer would form, or last at a process's temperature, isn't tested here. Each reactant and product is at its lowest found, in a cell of its own with the whole layer. But SiCl4* was sought by landing the free molecule, so a lower form may lie behind a barrier. A path may pass through such a form, and the values still count from the given one.", "the_layer_alone_in_rev-vdW-DF2": {"copies_by_their_bonds": {"Pt to 2 Pt and 2 Si": 5, "Pt to 1 Pt and 2 Si": 4, "Pt to 3 Pt and 2 Si": 3, "Pt to 2 Si": 3, "Pt to 2 Pt and 1 Si": 1}, "contacts_of_bonding_length_between_copies": {"Pt–Pt": 24}, "it_rebuilds_the_face": "It moves atoms of the slab by up to about 1.8 Å."}, "search": "The learned potential PET-MAD began 18 scans and 40 guesses with the bonds half made, and refined the lowest. DFT tried 2 of its lowest paths, and a lower one may exist. Moves between sites are taken to be faster than the step.", "known_errors": ["Against 15 barriers of small molecules on Ru, Rh, Ir and NiAl, derived from measurements (three are those of functionals that match molecular beams, one of them RPBE), the mean absolute error was 0.41 eV (46% of the mean size) in rev-vdW-DF2, 0.50 (55%) in r²SCAN+rVV10, 0.35 (39%) in optB88-vdW and 0.16 (18%) in RPBE. On average rev-vdW-DF2 put the 7 from the gas 0.56 eV (77%) too low, the 5 splittings on the surface 0.29 eV (31%) too low and the 3 recombinations 0.28 eV (22%) too high. In rev-vdW-DF2, 29 differences between them of over 0.2 eV (0.87 on average) were 58% off, and 86% had the right sign. So rev-vdW-DF2 missed our pass mark (0.2 eV and 25%, with differences under 50% off and 85% right in sign). RPBE met it. Trends between faces are barely tested. No measured case had a halogen, a precursor or a large ligand, or was on Mo or a silicide.", "That check is of clean faces. Among spectators only two values were checked, water's binding among O on Ru and CO's barrier to burning among O on Rh (with 0.44 of a layer, against the measured 0.5), and the mean absolute error was 0.18 eV (20% of the mean size) in rev-vdW-DF2, 0.33 (37%) in r²SCAN+rVV10, 0.18 (21%) in optB88-vdW and 0.27 (30%) in RPBE. These are too few for a pass.", "A lower arrangement may exist. A fragment that is no step's reactant has seldom had such a start.", "Of 161 random states and tops on covered faces, a search twice as long from another seed found one lower by over 0.1 eV for 29 (18%), by 1.12 eV at most, and only a higher one for 25. It found one for 1 of the 2 that had none.", "In 14 random cases with no spin in the narrower cells, VASP's r²SCAN+rVV10 gave the saddles' heights over their two ends within 0.008 eV of this program's on average (1.0% of their mean size), and 0.04 eV at worst."], "outcome": "The top is a saddle that was converged on DFT's forces, with a negative curvature along its mode. DFT relaxations from its two sides gave the structures before and after it. Those could stop at 0.05 eV/Å, so either may be a shelf and no true minimum.", "top_above_the_reactants_eV": {"covered": {"rev-vdW-DF2": 0.24, "r²SCAN+rVV10": 0.22, "optB88-vdW": 0.29, "RPBE": 0.29, "range": "0.07 eV, 27% of their mean size (0.07 eV without RPBE)"}, "clean": {"rev-vdW-DF2": 0.52, "r²SCAN+rVV10": 0.56, "optB88-vdW": 0.54, "RPBE": 0.79}}, "top_above_the_free_molecule_eV": {"covered": {"rev-vdW-DF2": -0.37, "r²SCAN+rVV10": -0.59, "optB88-vdW": -0.45, "RPBE": 0.72, "range": "1.31 eV, 246% of their mean size (0.22 eV without RPBE)", "signs": "differ, but only by RPBE's"}, "clean": {"rev-vdW-DF2": 0.13, "r²SCAN+rVV10": 0.12, "optB88-vdW": 0.04, "RPBE": 1.03}}, "top_above_the_products_eV": {"covered": {"rev-vdW-DF2": 2.06, "r²SCAN+rVV10": 2.37, "optB88-vdW": 1.98, "RPBE": 1.67, "range": "0.70 eV, 35% of their mean size (0.39 eV without RPBE)"}, "clean": {"rev-vdW-DF2": 2.01, "r²SCAN+rVV10": 2.28, "optB88-vdW": 1.99, "RPBE": 2.14}}, "reaction_energy_eV": {"covered": {"rev-vdW-DF2": -1.82, "r²SCAN+rVV10": -2.15, "optB88-vdW": -1.69, "RPBE": -1.38, "range": "0.77 eV, 44% of their mean size (0.46 eV without RPBE)", "signs": "agree"}, "clean": {"rev-vdW-DF2": -1.49, "r²SCAN+rVV10": -1.73, "optB88-vdW": -1.45, "RPBE": -1.35}}, "rise_of_the_top_from_the_clean_face_eV": {"rev-vdW-DF2": -0.51, "r²SCAN+rVV10": -0.7, "optB88-vdW": -0.49, "RPBE": -0.31, "range": "0.39 eV, 78% of their mean size (0.21 eV without RPBE)", "signs": "agree"}, "rates": {"about": "By transition-state theory, at kT/h over the highest in free energy of the top and the two sides, with no tunnelling, diffusion or count of equivalent paths. Where two fragments meet, a constant is per site, and is to be multiplied by both coverages. The adsorbate's atoms vibrate harmonically on a rigid slab, with imaginary modes and those under 50 cm⁻¹ raised to that, which understates the entropy of what is loosely bound. They leave out the layer's own vibrations and the entropy of its arrangements.", "°C": [200, 300, 400], "forward": {"rev-vdW-DF2_zero_point_change_to_the_top_eV": -0.02, "rev-vdW-DF2_prefactor_over_the_top_at_300_°C_per_s": "1.5e+12", "log10_rate_constant_per_s": {"rev-vdW-DF2": [9.8, 10.2, 10.5], "r²SCAN+rVV10": [9.9, 10.3, 10.6], "optB88-vdW": [9.3, 9.8, 10.1], "RPBE": [9.2, 9.8, 10.1], "range": [0.7, 0.5, 0.5], "range_without_RPBE": [0.6, 0.5, 0.5]}}, "backward": {"rev-vdW-DF2_zero_point_change_to_the_top_eV": 0.01, "rev-vdW-DF2_prefactor_over_the_top_at_300_°C_per_s": "7.9e+12", "log10_rate_constant_per_s": {"rev-vdW-DF2": [-9.1, -5.3, -2.6], "r²SCAN+rVV10": [-12.5, -8.1, -5.0], "optB88-vdW": [-8.3, -4.6, -2.0], "RPBE": [-5.0, -1.9, 0.3], "range": [7.5, 6.2, 5.3], "range_without_RPBE": [4.2, 3.5, 3.0]}}, "from_the_gas": {"about": "Of an ideal gas that is trapped at every collision, and then either leaves or takes this step, on 15 sites a nm².", "collisions_per_site_and_s_at_10_Pa": [6200.0, 5600.0, 5200.0], "log10_chance_per_collision": {"rev-vdW-DF2": [-0.4, -0.7, -1.0], "r²SCAN+rVV10": [0.0, 0.0, -0.1], "optB88-vdW": [-0.1, -0.3, -0.5], "RPBE": [-11.8, -10.2, -9.1], "range": [11.8, 10.2, 9.0], "range_without_RPBE": [0.4, 0.7, 0.9]}}}, "in_rev-vdW-DF2": {"apart": {"SiCl4*": "Cl to 1 Pt", "Cl*": "Cl to 2 Pt", "SiCl3*": "Cl to 1 Pt (×2); Si to 2 Pt"}, "along_the_path": {"before": {"eV_against_the_top_on_the_structures_mesh": -0.19, "parting_Si2–Cl3_Å": 2.06, "bonded": "Cl to 1 Pt (×2)"}, "top": {"eV_against_the_top_on_the_structures_mesh": 0.0, "parting_Si2–Cl3_Å": 2.12, "bonded": "Si to 1 Pt; Cl to 1 Pt (×2)"}, "after": {"eV_against_the_top_on_the_structures_mesh": -1.04, "parting_Si2–Cl3_Å": 3.8, "bonded": "Si to 1 Pt; Cl to 1 Pt"}}, "at_the_top": {"bonds_to_the_slab_Å": {"Si2–Pt(l)": [2.84], "Cl3–Pt(l)": [2.59], "Cl5–Pt(l)": [2.6]}, "own_bonds_Å": {"Cl1–Si2": 2.04, "Si2–Cl3": 2.12, "Si2–Cl4": 2.06, "Si2–Cl5": 2.11}, "bader_charge_e": 0.0, "bader_charges_e": {"Cl1": -0.7, "Si2": 2.69, "Cl3": -0.65, "Cl4": -0.71, "Cl5": -0.63}, "work_function_eV": {"the_layer_alone": 5.36, "with_it": 5.12}, "wavenumbers_cm-1": "75i 26 33 47 73 78 123 148 163 207 214 330 485 500 563", "structure_Å": "Cl1 0.00 0.00 3.43; Si2 -0.47 -1.98 3.25; Cl3 0.63 -3.09 1.83; Cl4 0.27 -2.84 4.97; Cl5 -2.51 -2.45 3.46; Pt(l) -2.26 -1.25 1.17; Pt(l) 1.60 -2.23 -0.41"}}, "notes": ["SiCl4* is bound differently on the clean face (no bond to the slab), so the two faces' values are of unlike states.", "SiCl4* is taken as it lands from the gas, with no full bond from its Si to the slab. A form with one may be much lower, and may be the one in which it lands on another face.", "The two faces' tops are bound in unlike ways, so their difference includes a change of path.", "In RPBE the reactant lies above the free molecule at this structure, so barriers and rates from that state mean little there."], "doubts": ["Some of these results are doubtful; see the notes after them."], "notes_on_the_results": {"doubts": ["Cl* moves an atom of the slab or the layer by 0.94 Å, so it doesn't simply lie on the face as that was cut.", "In rev-vdW-DF2 1 of 5 starts of Cl* didn't stay as they were. The lowest of those moved an atom of the surface by 2.7 Å, 3.31 eV below the given state, which may be short-lived.", "In rev-vdW-DF2 1 of 5 starts of SiCl3* didn't stay as they were. The lowest of those became SiCl2* + Cl*, 0.07 eV below the given state, which may be short-lived."]}, "run_times": ["a search for a fragment's layers with the learned potential PET-MAD (128 atoms): 9,086 s on 16 vCPUs (AMD EPYC).", "anneals by molecular dynamics, and relaxations with a learned potential, and not DFT (112 atoms): 109 s on one shared H100.", "relaxations with a learned potential, and not DFT (112 atoms): 4 s on one shared H100.", "rev-vdW-DF2 relaxation of a slab in our DFT code, 5 runs (112 atoms): 109 to 437 s each on 16 vCPUs (AMD EPYC).", "rev-vdW-DF2 single point on a slab in our DFT code, with a search for lower electronic states, 4 runs (112 to 117 atoms): 41 to 507 s each on 16 vCPUs (AMD EPYC).", "a search for a fragment's poses with the learned potential PET-MAD (117 atoms): 940 s on 16 vCPUs (AMD EPYC).", "a search for a step's saddles with the learned potential PET-MAD (117 atoms): 1,929 s on 16 vCPUs (AMD EPYC).", "rev-vdW-DF2 search for a saddle and its ends in our DFT code, with the learned potential PET-MAD choosing the steps (117 atoms): 1,152 s on 16 vCPUs (AMD EPYC).", "r²SCAN+rVV10 single point on a slab in our DFT code, with a search for lower electronic states, 2 runs (112 to 117 atoms): 166 to 177 s each on 16 vCPUs (AMD EPYC).", "optB88-vdW single point on a slab in our DFT code, with a search for lower electronic states, 2 runs (112 to 117 atoms): 75 to 175 s each on 16 vCPUs (AMD EPYC, Intel Xeon).", "RPBE single point on a slab in our DFT code, with a search for lower electronic states, 2 runs (112 to 117 atoms): 80 to 190 s each on 16 vCPUs (Intel Xeon).", "rev-vdW-DF2 force constants of an adsorbate by finite differences in our DFT code (117 atoms): 867 s on 16 vCPUs (AMD EPYC)."]}